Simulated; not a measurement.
{"formula": "NaBS2O8", "space_group": "P2/c", "property": "electric field gradients and quadrupole couplings", "method": {"name": "r²SCAN", "program": "dft", "known_error": "In our tests on 74 crystals, 83 quadrupole couplings of various elements lay typically 10% from the measured ones, and within 25% four times in five, though small ones can be far off."}, "notes": ["The gradients are for atoms at rest. Vzz is the tensor's principal value of largest size. A coupling is the size of eQVzz/h, for the isotope's tabulated quadrupole moment Q (Stone, IAEA, INDC(NDS)-0833, 2021). A site's number counts its element's sites in the structure's order.", "The remaining notes are on the crystal's structure and ground state.", "The gap in r²SCAN is typically 20 to 30% too narrow, by our tests."], "structure": {"cell": {"a": 5.513, "b": 7.535, "c": 7.77, "beta": 108.78}, "sites": [["Na", "2e", 0, 0.066, 0.25], ["B", "2f", 0.5, 0.5457, 0.25], ["S", "4g", 0.3685, 0.2746, 0.0051], ["O", "4g", 0.1628, 0.1535, 0.9927], ["O", "4g", 0.3224, 0.4422, 0.1038], ["O", "4g", 0.3257, 0.3406, 0.8111], ["O", "4g", 0.3747, 0.2121, 0.4131]], "relaxed_in": "r²SCAN", "starting_structure": "a calculated one from the Materials Project"}, "values": {"sites": {"Na": {"Vzz_1e21_V_per_m2": -0.78, "asymmetry": 0.09, "isotope": "23Na", "quadrupole_coupling_size_MHz": 1.95, "highest_NQR_line_MHz": 0.977}, "B": {"Vzz_1e21_V_per_m2": 0.28, "asymmetry": 0.24, "Vzz_axis": "at 43° to its shortest bond (to O)", "isotope": "11B", "quadrupole_coupling_size_MHz": 0.278, "highest_NQR_line_MHz": 0.14}, "S": {"Vzz_1e21_V_per_m2": -6.28, "asymmetry": 0.64, "isotope": "33S", "quadrupole_coupling_size_MHz": 10.5, "highest_NQR_line_MHz": 5.62}, "O1": {"Vzz_1e21_V_per_m2": 12.9, "asymmetry": 0.14, "isotope": "17O", "quadrupole_coupling_size_MHz": 7.99, "highest_NQR_line_MHz": 2.39}, "O2": {"Vzz_1e21_V_per_m2": 16.1, "asymmetry": 0.34, "isotope": "17O", "quadrupole_coupling_size_MHz": 9.99, "highest_NQR_line_MHz": 2.93}, "O3": {"Vzz_1e21_V_per_m2": 15.8, "asymmetry": 0.42, "isotope": "17O", "quadrupole_coupling_size_MHz": 9.76, "highest_NQR_line_MHz": 2.84}, "O4": {"Vzz_1e21_V_per_m2": 12.4, "asymmetry": 0.05, "isotope": "17O", "quadrupole_coupling_size_MHz": 7.7, "highest_NQR_line_MHz": 2.31}}}, "ground_state": {"method": "r²SCAN", "program": "dft", "energy_above_hull_meV_per_atom": 0, "magnetic_order": "none"}, "notes_on_the_results": {"notes": ["By Löwdin's projections, B's p orbital along the axis of Vzz holds 0.55 electrons, and the two across it 0.58 each on average. These counts move charge from anions to cations, so they compare only between sites with like neighbours, and to about 0.03 electron. In our tests an imbalance of under 0.2 electron followed the gradient poorly."]}, "run_times": {"this_property": ["r²SCAN single point with electric field gradients (24 atoms, 150 k-points): 10 s on 16 vCPUs (AMD EPYC).", "r²SCAN single point (24 atoms, 150 k-points): 14 s on 16 vCPUs (AMD EPYC).", "Together these used 6.4 vCPU-minutes."]}}